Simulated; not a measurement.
{"material": "amorphous SiO₂/largely crystalline HfO₂ with an oxide layer of 75% Rb and 25% Ge", "family": "dipole layers between amorphous silica and largely crystalline hafnia", "design": {"dopant": "Rb", "codopant": "Ge", "share": 25}, "added_cations_1e14_per_cm2": {"Ge": 1.81, "Rb": 5.44}, "method": "Learned potentials made this structure. NEP89 quenched the two films, and PET-MAD relaxed them, and then, with every mass set to 25 u, melted the middle of the stack at 5000 K, held it at 3200 K for 4.5 ps, cooled it to 1400 K in 9 ps and then to 100 K, and relaxed it. r²SCAN at 500 eV (PAW, Γ point, dipole correction) then relaxed it for up to 12 steps, towards 0.12 eV/Å. Atoms tagged 0 stayed where the potentials put them, and those tagged 2 moved as one body. The undoped stacks' and crystalline oxides' values were calculated beforehand in the DFT code, with the same PAW files. A threshold shift is the vacuum step of a blank, which is the same stack with a layer of HfO₂, less this stack's.", "check_against_measurements": "This method missed its check: for six elements, differences between mean shifts were 0.32 V off, where 0.25 was allowed and predicting no change gives 0.44. That supports a large change's direction, and not its size. The other quantities are unchecked. No measured shift was compared for Ge. No measured shift was compared for Rb.", "limits": "There is no silicon channel, gate metal or fixed charge, and the layer was put at the interface by hand. The potentials have no explicit long-range electrostatics. PET-MAD's energies favour large dipoles more than r²SCAN's do, so it probably exaggerates differences between layers. The slab's free faces can set its gap. The melt's height is fixed by an assumed volume for each oxide, which the added thickness mostly repeats.", "note": "This is one small glass. Its step scatters from glass to glass by 0.6 to 1.2 V, depending on the layer, so only the mean of many is a prediction. A state's shares are as the DFT code divides it among the atoms, and another division would give other shares.", "zero_of_the_shifts": "The blank only adds HfO₂ to HfO₂, which should shift nothing, yet its vacuum step lies 0.26 ± 0.05 V from that of the stack with no layer, for an unknown cause. So the zero of these shifts is unsure by about that much, and those from the blank were mostly more negative than the measured ones.", "threshold_shift_of_all_cells_V": {"mean": -1.638, "standard_error": 0.102, "cells": 123, "mean_from_the_stack_with_no_layer": -1.373}, "r2SCAN": {"vacuum_step_hafnia_less_silica_eV": -0.668, "slab_gap_eV": 3.712, "highest_filled_state_shares": {"O": 0.92, "Si": 0.0, "Hf": 0.06, "Rb": 0.02, "Ge": 0.0}, "lowest_empty_state_shares": {"O": 0.61, "Si": 0.21, "Hf": 0.05, "Rb": 0.11, "Ge": 0.02}, "threshold_shift_V": -0.627, "largest_force_left_eV_per_angstrom": 0.119, "dopants": {"Ge": {"effective_coordination_number": 3.91, "oxygen_bond_angstrom": 1.761, "share_of_its_oxygens_on_Si": 0.0, "share_of_its_oxygens_on_Hf": 0.88}, "Rb": {"effective_coordination_number": 4.65, "oxygen_bond_angstrom": 2.87, "share_of_its_oxygens_on_Si": 0.28, "share_of_its_oxygens_on_Hf": 0.67}}, "Si_O_Si_bridges": 47, "oxygens_on_one_Si": 2, "O_O_bonds": 0}, "structure_from_the_learned_potentials": {"cell_angstrom": [10.5, 10.5, 29.0], "elements": "O O Si O O O O Si O O O Si O O O Si O Si Si O O O O O O O Si O Si Si O O O Si O O Si O Si O Si O O O O Si O O Si O Si O O O O Si O O Si O O Si Si O O Si Si O Si Si O O O O Hf O O O O O O O O O Hf Hf O Hf Hf O O Hf O Hf O O O Hf O Hf Hf O O O O O O Hf Hf O O O Hf Hf O O Hf O Hf O O Hf O O O Hf O O O O Hf Hf O Hf O O O Hf O O O O Hf Hf O O Rb Rb Rb Ge O Ge O O O Rb Rb O Rb", "tags": "100010011000011001001011001001101010111110011001111100111000010011110011221211122212221211122112112121212221221112121211222212211112221121112121111111111111111", "positions_angstrom": [[6.536, 8.887, 9.773], [10.329, 9.98, 5.294], [3.38, 1.358, 5.997], [6.757, 5.049, 8.191], [0.721, 9.58, 9.84], [6.169, 8.656, 5.494], [4.841, 9.188, 7.676], [3.698, 8.849, 11.639], [5.837, 5.394, 13.556], [3.032, 5.545, 5.069], [8.821, 7.913, 5.37], [7.364, 7.682, 6.038], [7.902, 3.769, 6.222], [8.911, 7.317, 9.952], [3.397, 2.094, 10.305], [0.332, 0.782, 6.113], [10.494, 8.426, 7.402], [4.31, 2.031, 8.961], [10.331, 9.633, 8.492], [9.469, 2.91, 8.218], [9.131, 4.172, 10.332], [4.723, 3.605, 8.818], [3.981, 5.964, 9.328], [5.432, 0.838, 9.19], [10.488, 4.592, 6.514], [1.016, 7.548, 5.104], [10.281, 3.45, 9.475], [3.54, 8.05, 5.732], [9.413, 3.357, 6.658], [2.799, 6.106, 10.541], [10.078, 3.242, 12.653], [0.295, 0.471, 7.716], [0.521, 2.37, 10.404], [10.304, 8.426, 5.772], [3.408, 7.207, 11.541], [1.853, 0.997, 5.677], [0.741, 9.652, 11.473], [10.274, 8.394, 11.91], [3.331, 3.124, 11.561], [7.576, 3.894, 12.44], [0.622, 2.122, 12.024], [9.912, 2.078, 5.79], [6.963, 6.157, 5.734], [6.006, 5.089, 10.743], [0.892, 4.519, 8.967], [3.625, 4.202, 5.835], [1.872, 6.428, 7.235], [2.225, 9.472, 12.018], [7.926, 8.351, 9.096], [3.973, 9.333, 10.103], [5.389, 5.005, 9.248], [0.174, 0.55, 12.136], [3.558, 1.579, 7.604], [3.666, 2.724, 5.146], [4.819, 3.284, 12.235], [5.216, 9.698, 9.167], [3.143, 9.343, 16.149], [4.324, 0.111, 5.53], [2.386, 6.914, 5.751], [5.187, 4.408, 6.203], [7.48, 7.823, 7.637], [10.142, 6.999, 11.05], [4.714, 9.126, 6.075], [2.556, 3.998, 7.059], [1.152, 6.593, 10.468], [9.051, 4.31, 11.925], [6.002, 4.497, 12.289], [2.155, 2.458, 12.505], [6.7, 4.818, 6.58], [1.29, 4.928, 7.47], [9.57, 5.868, 12.136], [8.784, 9.718, 8.935], [6.402, 5.706, 23.866], [1.152, 8.46, 22.106], [4.766, 0.309, 19.83], [1.144, 5.733, 21.915], [2.859, 10.02, 20.215], [0.608, 1.754, 15.013], [5.996, 9.372, 15.717], [4.656, 8.462, 22.094], [4.655, 0.487, 21.909], [6.403, 0.456, 23.862], [6.844, 6.973, 19.498], [2.9, 5.708, 23.86], [9.905, 9.58, 22.404], [8.151, 1.743, 23.499], [7.869, 3.249, 18.749], [8.151, 6.992, 23.496], [0.994, 10.489, 19.47], [3.142, 6.789, 19.589], [6.321, 4.539, 20.26], [4.652, 1.745, 23.493], [4.651, 3.211, 22.104], [5.087, 6.127, 19.825], [8.192, 0.366, 18.818], [9.902, 8.145, 23.931], [2.101, 3.822, 17.596], [8.413, 1.882, 20.009], [6.4, 8.148, 23.918], [2.85, 5.717, 17.809], [4.652, 6.997, 23.488], [8.583, 0.688, 15.821], [6.4, 2.897, 23.928], [6.148, 1.88, 17.118], [1.148, 3.208, 22.103], [9.899, 5.703, 23.866], [8.158, 8.457, 22.106], [1.396, 8.618, 16.651], [9.897, 4.327, 22.396], [9.899, 2.895, 23.924], [4.715, 4.832, 18.283], [9.845, 4.224, 20.281], [8.299, 5.338, 19.291], [2.899, 4.328, 22.396], [9.473, 7.065, 19.848], [2.906, 8.147, 23.917], [7.135, 0.063, 17.033], [9.906, 0.455, 23.875], [1.197, 3.636, 19.403], [6.329, 1.727, 20.168], [2.9, 2.896, 23.923], [2.905, 9.58, 22.392], [8.158, 0.481, 21.918], [4.653, 5.732, 21.911], [8.546, 5.454, 17.446], [1.15, 1.744, 23.495], [2.907, 0.456, 23.86], [1.199, 8.482, 18.663], [4.537, 7.131, 17.196], [6.399, 9.51, 20.36], [5.692, 3.017, 18.722], [6.402, 4.329, 22.398], [8.149, 3.204, 22.104], [1.149, 6.994, 23.495], [4.035, 1.9, 18.949], [9.942, 9.579, 20.312], [8.15, 5.732, 21.914], [0.954, 7.068, 20.069], [2.778, 4.168, 20.351], [0.978, 5.625, 18.794], [1.148, 0.485, 21.914], [1.85, 6.694, 16.349], [6.409, 9.58, 22.393], [8.091, 8.704, 19.506], [7.951, 8.741, 17.592], [0.762, 0.147, 17.413], [0.24, 4.418, 15.595], [3.266, 1.689, 15.933], [7.256, 9.924, 12.88], [4.707, 8.804, 16.781], [0.148, 1.818, 19.583], [10.343, 0.477, 15.801], [5.186, 9.873, 18.088], [4.788, 9.147, 12.702], [2.778, 4.627, 11.228], [3.852, 6.956, 14.232], [7.453, 3.494, 15.435], [0.087, 9.261, 15.322], [7.628, 7.07, 15.498]]}, "structure_after_r2SCAN": {"cell_angstrom": [10.5, 10.5, 29.0], "elements": "O O Si O O O O Si O O O Si O O O Si O Si Si O O O O O O O Si O Si Si O O O Si O O Si O Si O Si O O O O Si O O Si O Si O O O O Si O O Si O O Si Si O O Si Si O Si Si O O O O Hf O O O O O O O O O Hf Hf O Hf Hf O O Hf O Hf O O O Hf O Hf Hf O O O O O O Hf Hf O O O Hf Hf O O Hf O Hf O O Hf O O O Hf O O O O Hf Hf O Hf O O O Hf O O O O Hf Hf O O Rb Rb Rb Ge O Ge O O O Rb Rb O Rb", "tags": "100010011000011001001011001001101010111110011001111100111000010011110011221211122212221211122112112121212221221112121211222212211112221121112121111111111111111", "positions_angstrom": [[6.527, 8.906, 9.757], [10.329, 9.98, 5.294], [3.38, 1.358, 5.997], [6.757, 5.049, 8.191], [0.717, 9.574, 9.838], [6.169, 8.656, 5.494], [4.841, 9.188, 7.676], [3.692, 8.864, 11.602], [5.744, 5.41, 13.533], [3.032, 5.545, 5.069], [8.821, 7.913, 5.37], [7.364, 7.682, 6.038], [7.902, 3.769, 6.222], [8.907, 7.339, 9.942], [3.379, 2.092, 10.29], [0.332, 0.782, 6.113], [10.494, 8.426, 7.402], [4.308, 2.035, 8.96], [10.331, 9.633, 8.492], [9.469, 2.91, 8.218], [9.103, 4.185, 10.31], [4.723, 3.605, 8.818], [3.967, 5.969, 9.274], [5.445, 0.857, 9.175], [10.488, 4.592, 6.514], [1.016, 7.548, 5.104], [10.268, 3.459, 9.478], [3.54, 8.05, 5.732], [9.413, 3.357, 6.658], [2.785, 6.118, 10.49], [10.036, 3.261, 12.624], [0.295, 0.471, 7.716], [0.504, 2.384, 10.408], [10.304, 8.426, 5.772], [3.386, 7.232, 11.469], [1.853, 0.997, 5.677], [0.742, 9.661, 11.474], [10.299, 8.389, 11.91], [3.308, 3.137, 11.534], [7.539, 3.944, 12.422], [0.592, 2.136, 12.034], [9.912, 2.078, 5.79], [6.963, 6.157, 5.734], [5.971, 5.123, 10.731], [0.888, 4.516, 8.961], [3.625, 4.202, 5.835], [1.872, 6.428, 7.235], [2.231, 9.498, 12.012], [7.918, 8.368, 9.092], [3.955, 9.382, 10.077], [5.377, 5.015, 9.232], [0.162, 0.558, 12.116], [3.558, 1.579, 7.604], [3.666, 2.724, 5.146], [4.802, 3.288, 12.193], [5.216, 9.72, 9.16], [2.962, 9.383, 16.071], [4.324, 0.111, 5.53], [2.386, 6.914, 5.751], [5.187, 4.408, 6.203], [7.48, 7.823, 7.637], [10.14, 7.012, 11.033], [4.714, 9.126, 6.075], [2.556, 3.998, 7.059], [1.134, 6.592, 10.428], [9.019, 4.333, 11.902], [5.958, 4.521, 12.27], [2.13, 2.495, 12.49], [6.7, 4.818, 6.58], [1.29, 4.928, 7.47], [9.56, 5.881, 12.111], [8.778, 9.732, 8.911], [6.219, 5.73, 23.762], [0.969, 8.484, 22.002], [4.581, 0.334, 19.73], [0.96, 5.757, 21.81], [2.676, 10.038, 20.113], [0.412, 1.811, 14.89], [5.828, 9.419, 15.614], [4.472, 8.486, 21.99], [4.471, 0.511, 21.805], [6.219, 0.48, 23.758], [6.664, 6.996, 19.403], [2.716, 5.732, 23.756], [9.721, 9.604, 22.299], [7.967, 1.767, 23.395], [7.682, 3.282, 18.651], [7.968, 7.016, 23.392], [0.81, 10.516, 19.364], [2.975, 6.837, 19.479], [6.138, 4.564, 20.16], [4.469, 1.769, 23.388], [4.467, 3.235, 21.999], [4.907, 6.157, 19.738], [7.998, 0.404, 18.733], [9.718, 8.169, 23.827], [1.938, 3.872, 17.477], [8.233, 1.928, 19.915], [6.216, 8.172, 23.814], [2.678, 5.766, 17.702], [4.468, 7.021, 23.383], [8.404, 0.705, 15.72], [6.216, 2.922, 23.823], [5.981, 1.916, 17.03], [0.964, 3.232, 21.999], [9.716, 5.727, 23.762], [7.974, 8.481, 22.002], [1.203, 8.659, 16.531], [9.714, 4.351, 22.292], [9.715, 2.92, 23.82], [4.535, 4.87, 18.194], [9.665, 4.244, 20.177], [8.119, 5.37, 19.205], [2.715, 4.352, 22.292], [9.301, 7.093, 19.754], [2.722, 8.171, 23.813], [6.963, 0.095, 16.956], [9.722, 0.479, 23.771], [1.028, 3.669, 19.287], [6.142, 1.761, 20.075], [2.716, 2.921, 23.819], [2.722, 9.604, 22.288], [7.974, 0.505, 21.814], [4.47, 5.756, 21.806], [8.411, 5.497, 17.366], [0.967, 1.768, 23.391], [2.723, 0.48, 23.756], [1.009, 8.521, 18.543], [4.363, 7.161, 17.061], [6.215, 9.536, 20.255], [5.492, 3.043, 18.641], [6.218, 4.353, 22.293], [7.965, 3.228, 21.999], [0.965, 7.018, 23.391], [3.847, 1.917, 18.83], [9.769, 9.609, 20.208], [7.966, 5.756, 21.81], [0.78, 7.113, 19.967], [2.605, 4.195, 20.239], [0.816, 5.659, 18.706], [0.964, 0.509, 21.81], [1.667, 6.744, 16.242], [6.225, 9.604, 22.288], [7.911, 8.727, 19.417], [7.773, 8.766, 17.505], [0.567, 0.191, 17.288], [0.09, 4.505, 15.502], [3.091, 1.724, 15.897], [7.16, 10.146, 13.006], [4.536, 8.842, 16.67], [-0.029, 1.848, 19.457], [10.17, 0.52, 15.683], [5.007, 9.902, 17.986], [4.805, 9.119, 12.649], [2.778, 4.645, 11.189], [3.725, 6.962, 14.162], [7.391, 3.545, 15.474], [-0.075, 9.317, 15.171], [7.462, 7.106, 15.41]]}, "run_times": ["melt and quench of 2 cells with the learned potential PET-MAD, 64 runs (159 atoms): 2,054 to 6,371 s each on 4 vCPUs (AMD EPYC, Intel Xeon).", "r²SCAN relaxation, 125 runs (159 atoms): 105 to 773 s each on 16 vCPUs (AMD EPYC, Intel Xeon).", "HSE06 single point, 4 runs (159 atoms): 440 to 1,208 s each on 16 vCPUs (AMD EPYC, Intel Xeon)."]}